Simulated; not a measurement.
{"formula": "Mg5Pd2Au", "space_group": "Pbam", "property": "Mössbauer parameters", "of": {"nucleus": "197Au"}, "method": {"name": "r²SCAN", "program": "dft", "known_error": "Those of linear gold(I) were 11 to 38% too small, and those of square-planar gold(III) up to 1.9 mm/s off, most of all where the measured one is near zero."}, "notes": ["Spin–orbit coupling is left out, which can move the gradients at and beside Au. In our tests it moved some heavy elements' by next to nothing, and Bi's in Bi₂Se₃ by over half.", "The line was fitted to shifts from −1.47 to +2.45 mm/s, so one outside that range may be further off."], "values": {"sites": {"Au": {"isomer_shift_mm_per_s": null, "quadrupole_splitting_mm_per_s": -0.23, "Vzz_1e21_V_per_m2": -2.17, "asymmetry": 0.32, "Vzz_axis": "at 56° to its shortest bond (to Mg)"}}}, "structure": {"cell": {"a": 5.676, "b": 11.09, "c": 4.446}, "sites": [["Mg", "2a", 0, 0, 0], ["Mg", "4g", 0.1147, 0.265, 0], ["Mg", "4h", 0.1771, 0.6091, 0.5], ["Pd", "4h", 0.1547, 0.859, 0.5], ["Au", "2c", 0, 0.5, 0]], "relaxed_in": "r²SCAN", "starting_structure": "a calculated one from the Alexandria database"}, "ground_state": {"method": "r²SCAN", "program": "dft", "energy_above_hull_meV_per_atom": 43, "magnetic_order": "none"}, "notes_on_the_results": {"notes": ["The parameters are for atoms at rest. Velocities are for the γ ray of 77.3 keV. The splitting has the sign of eQVzz, for the ground level's tabulated quadrupole moment Q of +547 mb (Stone, IAEA, INDC(NDS)-0833, 2021).", "At Au the isomer shift comes out as +5.40 mm/s.", "At Au, a coarser mesh of k-points changes the quadrupole splitting by 0.04 mm/s.", "By Löwdin's projections in the DFT code, Au's d orbitals hold 9.83 electrons, and dxy + dx²−y² − (dxz + dyz)/2 − dz² is 0.00, with z along the axis of Vzz. These counts move charge from anions to cations, so they compare only between sites with like neighbours, and to about 0.03 electron. A positive imbalance makes Vzz more positive, but uneven p orbitals, which aren't counted, often outweigh it.", "The isomer shift is against a source in Pt, from the density at the nucleus by a straight line that is fitted to the measured shifts of 12 sites. It misses those by nearly a fifth of their range, so the shift isn't given as a value."]}, "run_times": {"this_property": ["r²SCAN single point with electric field gradients (16 atoms, 640 k-points): 2.1 min on 4 vCPUs (Intel Xeon).", "r²SCAN single point with electric field gradients on a coarser k-mesh as a check (16 atoms, 336 k-points): 55 s on 4 vCPUs (Intel Xeon).", "r²SCAN single point (16 atoms, 336 k-points): 20 s on 16 vCPUs (AMD EPYC).", "Together these used 17 vCPU-minutes."]}}